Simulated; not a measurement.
{"formula": "SrVMnP2", "space_group": "I-4m2", "property": "magnetic ground state among collinear orders", "method": {"name": "r²SCAN", "program": "dft", "known_error": "On metals of V to Ni other than oxides and halides in our tests, it told rightly whether a magnet has a net moment or is an antiferromagnet in 82 of 96, made strong magnets' net moments 14% too large on average, and gave moments to 13 of 22 that have no magnetic order. Its competing phases and elements may have used any of our builds. Put on one zero, their energies agreed within 0.13 meV per atom in nine of ten, but about one magnetic run in fifty ended in another state."}, "notes": ["The moments are spins alone, and a site's is that within a sphere whose radius is about 0.4 of its atom's shortest bond.", "In our tests r²SCAN made most magnetic metals' net moments too large, a few by over half. A weak moment can be several times too large, and even a large one may not be real."], "caution": "Some of these results are doubtful; see the notes after them.", "values": {"magnetic_order": "ferrimagnetic", "kind_of_order_is_decided_in_this_method": true, "net_moment_μB_per_formula_unit": 2.0, "magnetisation_T": 0.24, "site_moments_μB": {"V": -1.44, "Mn": 3.47, "P": 0.04}, "spin_polarisation_at_fermi_level_percent": -95, "whole_band_gap_of_the_insulating_spin_eV": 0.39, "list_of_orders": [{"order": "the ground state's order (spins opposed in all of the Mn–V pairs at 2.77 Å, none of the V–V pairs at 3.92 Å and all of the Mn–V pairs at 6.28 Å)", "energy_meV_per_magnetic_atom": 0}, {"order": "spins opposed in all of the Mn–V pairs at 2.77 Å, none of the V–V pairs at 3.92 Å and none of the Mn–V pairs at 6.28 Å", "energy_meV_per_magnetic_atom": 19.0}, {"order": "spins opposed in half of the Mn–V pairs at 2.77 Å, half of the V–V pairs at 3.92 Å and half of the Mn–V pairs at 6.28 Å (0.9 μB on V)", "energy_meV_per_magnetic_atom": 165}]}, "structure": {"cell": {"a": 3.917, "c": 12.556}, "sites": [["Sr", "2a", 0, 0, 0], ["V", "2c", 0, 0.5, 0.25], ["Mn", "2d", 0, 0.5, 0.75], ["P", "4e", 0, 0, 0.3612]], "relaxed_in": "r²SCAN", "starting_structure": "a calculated one from the Alexandria database"}, "ground_state": {"method": "r²SCAN", "program": "dft", "energy_above_hull_meV_per_atom": 32}, "notes_on_the_results": {"notes": ["By their coarse meshes of k-points, the list's energies can be several meV off.", "The polarisation is averaged over about 0.1 eV, and is negative since it favours the minority spin.", "Spins are opposed in all of the Mn–V pairs at 2.77 Å and in none of the Mn–Mn pairs at 3.92 Å.", "This is the lowest state found from nine collinear starts. The list's distances and energies, per V or Mn atom, are from rougher runs with fewer k-points, on the structure relaxed from parallel spins. Some spins of a parallel start turned over by themselves, so there is no relaxed parallel state to compare with. The list leaves out further states, from +172 up.", "It is a half-metal, with its gap in the majority spin."]}}